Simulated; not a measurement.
{"formula": "AuInSn", "space_group": "P-1", "property": "Mössbauer parameters", "of": {"nucleus": "197Au"}, "method": {"name": "r²SCAN", "program": "dft", "known_error": "Those of linear gold(I) were 11 to 38% too small, and those of square-planar gold(III) up to 1.9 mm/s off, most of all where the measured one is near zero."}, "notes": ["Spin–orbit coupling is left out, which can move the gradients at and beside Au, In and Sn. In our tests it moved some heavy elements' by next to nothing, and Bi's in Bi₂Se₃ by over half.", "The remaining notes are on the crystal's structure and ground state.", "r²SCAN puts grey tin, the reference for Sn, about 0.1 eV per atom too far below white tin, the metal (against the real difference in Mehl et al., arXiv:2010.07168). So a metal's formation energy can be about 0.1 eV too high for each Sn atom, as our fit to measured intermetallics also finds, with a wide scatter. That changes its energy above the hull only where elemental Sn is a competing phase."], "caution": "The crystal's structure or ground state is in some doubt; see the notes after the results.", "structure": {"cell": {"a": 4.362, "b": 5.325, "c": 7.022, "alpha": 78.22, "beta": 72.57, "gamma": 67.37}, "sites": [["Au", "2i", 0.1513, 0.3824, 0.3126], ["In", "2i", 0.4061, 0.7998, 0.3843], ["Sn", "2i", 0.1777, 0.7242, 0.9325]], "relaxed_in": "r²SCAN", "starting_structure": "a calculated one from the Alexandria database"}, "values": {"sites": {"Au": {"isomer_shift_mm_per_s": null, "quadrupole_splitting_mm_per_s": -0.69, "Vzz_1e21_V_per_m2": -6.18, "asymmetry": 0.56, "Vzz_axis": "at 45° to its shortest bond (to Sn)"}}}, "ground_state": {"method": "r²SCAN", "program": "dft", "energy_above_hull_meV_per_atom": 85, "magnetic_order": "none"}, "notes_on_the_results": {"notes": ["The parameters are for atoms at rest. Velocities are for the γ ray of 77.3 keV. The splitting has the sign of eQVzz, for the ground level's tabulated quadrupole moment Q of +547 mb (Stone, IAEA, INDC(NDS)-0833, 2021).", "At Au the isomer shift comes out as +2.39 mm/s.", "By Löwdin's projections in the DFT code, Au's d orbitals hold 9.61 electrons, and dxy + dx²−y² − (dxz + dyz)/2 − dz² is −0.01, with z along the axis of Vzz. These counts move charge from anions to cations, so they compare only between sites with like neighbours, and to about 0.03 electron. A positive imbalance makes Vzz more positive, but uneven p orbitals, which aren't counted, often outweigh it.", "The isomer shift is against a source in Pt, from the density at the nucleus by a straight line that is fitted to the measured shifts of 12 sites. It misses those by nearly a fifth of their range, so the shift isn't given as a value.", "The remaining notes are on the crystal's structure and ground state.", "Started from a learned potential's guess instead, DFT relaxes the crystal into another form, with space group P-1 and 25.35 Å³ per atom, which is 37 meV per atom lower.", "Another structure of this formula, one from Alexandria in space group P4_2/mmc, lies 66 meV per atom below the crystal."]}, "run_times": {"this_property": ["r²SCAN single point with electric field gradients (6 atoms, 2,964 k-points): 63 s on 16 vCPUs (Intel Xeon).", "r²SCAN single point with electric field gradients on a coarser k-mesh as a check (6 atoms, 1,440 k-points): 40 s on 16 vCPUs (Intel Xeon).", "r²SCAN single point (6 atoms, 720 k-points): 22 s on 16 vCPUs (Intel Xeon).", "Together these used 33 vCPU-minutes."]}}